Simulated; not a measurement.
{"formula": "Cs2Na(CO3)2", "space_group": "R-3m", "property": "band gap", "method": {"name": "HSE06, without phonons or spin–orbit coupling", "program": "dft", "known_error": "In our tests HSE06 and r²SCAN disagreed on which magnets are half-metals, as on Co₂MnSi and Co₂FeSi, and we have no test of one spin's gap against measurement."}, "notes": ["HSE06 exaggerates a metal's splitting of the spins, and can make a half-metal of one that really has no such gap, or no moments.", "The calculation keeps the crystal's symmetry, so it could miss a gap that needs orbitals or charges to order, or atoms to pair.", "The remaining notes are on the crystal's structure and ground state.", "r²SCAN can give a metal moments that are too large, or that the real one lacks, and can choose the wrong order."], "caution": "The crystal's structure or ground state is in some doubt; see the notes after the results.", "structure": {"cell": {"a": 5.857, "c": 18.214}, "sites": [["Cs", "6c", 0, 0, 0.218], ["Na", "3a", 0, 0, 0], ["C", "6c", 0, 0, 0.4042], ["O", "18h", 0.1263, 0.8737, 0.5959]], "relaxed_in": "r²SCAN", "starting_structure": "a calculated one from the Alexandria database"}, "values": {"band_gap_eV": 0.0, "gap_of_one_spin_eV": 7.19, "sizes_of_the_largest_moments_within_atomic_spheres_μB": {"O": 0.11}}, "ground_state": {"method": "r²SCAN", "program": "dft", "energy_above_hull_meV_per_atom": 30, "band_gap_eV": 0.0, "magnetic_order": "ferromagnetic", "kind_of_order_is_decided_in_this_method": false}, "notes_on_the_results": {"notes": ["The bands touch, cross or nearly do, so any gap is under 0.05 eV.", "The band edges aren't followed once the gap has closed, so how far the bands overlap or have crossed is unknown.", "It is a half-metal in HSE06: the majority spin has a gap of 7.19 eV, with the Fermi level about 1.3 eV above the gap's lower edge.", "In r²SCAN it is a half-metal too.", "The remaining notes are on the crystal's structure and ground state.", "The magnetic order is undecided, since a rougher run with opposed spins, which are slight within the atomic spheres, ended near or below parallel spins and wasn't followed up.", "The ground state's Fermi level lies less than 0.1 eV above a gap of about 0.5 eV, with 1 electron between them for every 11 atoms, and about 0.2 eV below a gap of about 5.2 eV, with 1 hole between them for every 11 atoms. The crystal's carriers and moments are those of holes in its anions' p bands. A functional without exact exchange spreads such holes too far, and so can a hybrid on the same symmetric structure. A real crystal would probably trap them, on single anions or in bonds between two, and not be a magnetic metal."]}, "run_times": {"this_property": ["HSE06 single point with band energies (11 atoms, 108 k-points, bands at 4 k-points, spin-polarised): 24 s on 16 vCPUs (AMD EPYC)."]}}